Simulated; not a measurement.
{"formula": "K2Mn2C12O12·2H2O", "space_group": "P2_1/c", "property": "relaxed structure and formation energy", "method": {"name": "r²SCAN+rVV10", "program": "dft", "known_error": "On molecular and organic crystals with hydrogen in our tests, none with a Hubbard U, it put 14 formation energies 0.1 eV per atom below their measured enthalpies, and made volumes 5% too small, on average. Its competing phases and elements may have used any of our builds. Put on one zero, their energies agreed within 0.13 meV per atom in nine of ten, but about one magnetic run in fifty ended in another state."}, "notes": ["A learned potential took the relaxation's first steps, and DFT finished it. No distortion of lower symmetry was looked for, except any that an order of spins or orbitals brings, so the crystal may be unstable against one.", "The hull is built from a list of measured and predicted phases of these elements, in the same method. Most of those were relaxed by a learned potential and then loosely by DFT, which in a few left the potential's cell as it was.", "In our tests the cohesive energies of 22 transition metals missed by 0.4 eV per atom on average, and a compound carries its elements' errors in proportion.", "A label such as H1 counts that element's sites, in the structure's order.", "Our list of phases has no other structure of this formula, so none was compared.", "Without a U, the gap in r²SCAN+rVV10 of a compound with moments on an open d shell can be several times too narrow.", "r²SCAN+rVV10 can choose the wrong magnetic order, or give one to a crystal that really has none."], "caution": "Some of these results are doubtful; see the notes after them.", "values": {"formation_energy_eV_per_atom": -1.139, "energy_above_hull_meV_per_atom": 127, "cohesive_energy_eV_per_atom": 5.57, "band_gap_eV": 1.73, "gap_is_direct": false, "least_direct_gap_eV": 1.75, "density_g_per_cm3": 2.52, "volume_Å3_per_atom": 10.86, "magnetic_order": "antiferromagnetic", "kind_of_order_is_decided_in_this_method": true, "net_moment_μB_per_formula_unit": 0.0, "dimensions_of_bonding": 3, "is_polar": false, "nearest_neighbours_Å": {"H–O": 0.97, "C–O": 1.24, "C–C": 1.39, "Mn–O": 2.06, "K–O": 2.68}, "neighbours": {"K": "9 O at 2.68 to 3.37 Å and 5 C at 3.14 to 3.50 Å [1 more C at 3.57 Å]", "Mn": "6 O at 2.06 to 2.31 Å [MnO₆ octahedron, uneven bonds, angles 82 to 105°]", "H1": "1 O at 0.98 Å, facing 1 O at 1.91 Å (O–H···O 157°)", "H2": "1 O at 0.97 Å, facing 1 O at 2.42 Å (O–H···O 161°)", "C1": "3 C (1 at 1.39, 1 at 1.40 and 1 at 1.50 Å) and 1 K at 3.14 Å", "C2, C5 and C6": "2 O at 1.24 to 1.28 Å (124 to 127° apart) and 1 C at 1.50 to 1.51 Å", "C3 and C4": "3 C at 1.39 to 1.51 Å", "O1": "1 C at 1.24 Å and 2 K at 2.68 and 2.81 Å", "O2 and O7": "1 C at 1.26 to 1.28 Å, 1 Mn at 2.11 to 2.12 Å (C–O–Mn 131°) and 1 K at 2.85 to 3.04 Å", "O3": "1 C at 1.26 Å, 1 Mn at 2.20 Å (C–O–Mn 122°) and 2 K at 2.93 and 2.99 Å", "O4": "1 C at 1.26 Å and 1 Mn at 2.06 Å (C–O–Mn 130°)", "O5": "1 C at 1.26 Å, 1 Mn at 2.15 Å (C–O–Mn 126°) and 1 K at 3.34 Å", "O6": "2 H at 0.97 and 0.98 Å (106° apart), 1 Mn at 2.31 Å and 1 K at 3.07 Å"}, "shortest_distances_of_other_pairs_Å": {"K–Mn": 3.73}, "lowest_mixture_of_other_formulas": [{"formula": "KHCO3", "space_group": "P-1", "share_of_atoms": 0.353, "formation_energy_eV_per_atom": -1.664, "structure_is_from": "the Materials Project"}, {"formula": "MnCO3", "space_group": "R-3c", "share_of_atoms": 0.294, "formation_energy_eV_per_atom": -1.782, "structure_is_from": "the Materials Project"}, {"formula": "C", "share_of_atoms": 0.221}, {"formula": "H2O", "space_group": "R-3", "share_of_atoms": 0.088, "formation_energy_eV_per_atom": -1.067, "structure_is_from": "the Materials Project"}, {"formula": "CO2", "space_group": "Pa-3", "share_of_atoms": 0.044, "formation_energy_eV_per_atom": -1.384, "structure_is_from": "the Materials Project"}], "energy_above_that_mixture_meV_per_atom": 127}, "structure": {"cell": {"a": 8.35, "b": 10.812, "c": 9.304, "beta": 118.47}, "sites": [["K", "4e", 0.1154, 0.1747, 0.1237], ["Mn", "4e", 0.4162, 0.5966, 0.6825], ["H", "4e", 0.4156, 0.2478, 0.0244], ["H", "4e", 0.3719, 0.1134, 0.4795], ["C", "4e", 0.0531, 0.5618, 0.9001], ["C", "4e", 0.1166, 0.6166, 0.7874], ["C", "4e", 0.121, 0.0107, 0.6684], ["C", "4e", 0.173, 0.5537, 0.0675], ["C", "4e", 0.2438, 0.0313, 0.8487], ["C", "4e", 0.3444, 0.6287, 0.1328], ["O", "4e", 0.0359, 0.7066, 0.7003], ["O", "4e", 0.2477, 0.5555, 0.7876], ["O", "4e", 0.2047, 0.5222, 0.4478], ["O", "4e", 0.3244, 0.7346, 0.0703], ["O", "4e", 0.373, 0.1073, 0.8872], ["O", "4e", 0.3877, 0.1744, 0.5617], ["O", "4e", 0.4937, 0.5873, 0.2424]], "relaxed_in": "r²SCAN+rVV10", "before_relaxation": {"source": "a calculated one from the Materials Cloud three-dimensional crystals database, as copied in the data set Massive Atomic Diversity", "space_group": "P2_1/c", "cell": {"a": 8.598, "b": 11.051, "c": 9.097, "beta": 119.21}, "sites": [["K", "4e", 0.1048, 0.1591, 0.1328], ["Mn", "4e", 0.4136, 0.6035, 0.6969], ["H", "4e", 0.4269, 0.2345, 0.0171], ["H", "4e", 0.4386, 0.1317, 0.4681], ["C", "4e", 0.0403, 0.5631, 0.8914], ["C", "4e", 0.0879, 0.623, 0.7702], ["C", "4e", 0.1312, 0.0155, 0.6697], ["C", "4e", 0.1707, 0.5496, 0.0604], ["C", "4e", 0.2622, 0.035, 0.8529], ["C", "4e", 0.3391, 0.6205, 0.1166], ["O", "4e", 0.0001, 0.712, 0.6862], ["O", "4e", 0.214, 0.5695, 0.7595], ["O", "4e", 0.2285, 0.5151, 0.459], ["O", "4e", 0.3154, 0.7318, 0.081], ["O", "4e", 0.3943, 0.1045, 0.8892], ["O", "4e", 0.4193, 0.1803, 0.5491], ["O", "4e", 0.4917, 0.5704, 0.1887]]}}, "measured": ["Measured at 180 K: a = 8.484 Å, b = 11.061 Å, c = 9.320 Å and β = 118.70° (Inorganic Chemistry, 2010; COD 4315303). The relaxed volume is 3.8% smaller. In the measured cell, the relaxed fractional coordinates put every atom within 0.27 Å of its measured place."], "notes_on_the_results": {"notes": ["The crystal's relaxation moved far from the starting structure.", "The formation energy is relative to bcc K, antiferromagnetic δ-Mn (lower in r²SCAN+rVV10 than its usual form), H₂ molecules, graphite and O₂ molecules.", "The band gap is indirect, from Γ to the zone-boundary point k = (0.5, 0.5, 0). The least direct gap lies at the zone-boundary point k = (0.5, 0.5, 0). Here k is in the reciprocal axes of the conventional cell."]}, "run_times": {"relaxation_and_ground_state": ["The learned potential PET-OMat, first guess at the structure, which DFT may not use (68 atoms): 13 s on 4 vCPUs (Intel Xeon).", "r²SCAN+rVV10 single point, 20 runs (spin-polarised): from 12 s (68 atoms, 16 k-points) to 2.3 min (68 atoms, 60 k-points) on 16 vCPUs, summing to 9.9 min.", "r²SCAN+rVV10 relaxation (68 atoms, 16 k-points, spin-polarised, 14 steps): 52 s on 16 vCPUs (AMD EPYC).", "r²SCAN+rVV10 single point with band energies, 2 runs (68 atoms, 60 k-points, spin-polarised): 2.4 min (bands at 37 k-points) and 3.5 min (bands at 69 k-points) on 16 vCPUs (Intel Xeon).", "Together these used 4.5 vCPU-hours."]}}